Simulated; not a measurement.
{"formula": "NaCu4O(PO4)2Cl", "space_group": "P2_1/c", "property": "band gap", "method": {"name": "HSE06, without phonons or spin–orbit coupling", "program": "dft", "known_error": "In our tests on nine magnetic oxides of copper, HSE06's gap was always wider than the measured one, by 1.4 eV on average."}, "notes": ["Whether the gap is direct is left open, since the calculated cell is nearly 2 copies of a smaller one, whose bands it folds together.", "Excitations within a partly filled d shell can absorb light far below this gap.", "The remaining notes are on the crystal's structure and ground state.", "r²SCAN can choose the wrong magnetic order, or give one to a crystal that really has none."], "caution": "The crystal's structure or ground state is in some doubt; see the notes after the results.", "structure": {"cell": {"a": 8.286, "b": 6.393, "c": 16.785, "beta": 109.59}, "sites": [["Na", "4e", 0.3448, 0.003, 0.326], ["Cu", "2a", 0, 0, 0], ["Cu", "2c", 0, 0, 0.5], ["Cu", "4e", 0.1015, 0.2401, 0.6647], ["Cu", "4e", 0.3053, 0.0018, 0.8494], ["Cu", "4e", 0.3264, 0.2479, 0.0554], ["P", "4e", 0.0387, 0.7478, 0.1936], ["P", "4e", 0.3761, 0.7346, 0.5156], ["O", "4e", 0.0228, 0.5569, 0.1362], ["O", "4e", 0.0708, 0.5548, 0.6507], ["O", "4e", 0.092, 0.2476, 0.549], ["O", "4e", 0.1355, 0.2239, 0.7873], ["O", "4e", 0.1751, 0.7177, 0.2812], ["O", "4e", 0.2541, 0.5473, 0.5079], ["O", "4e", 0.2845, 0.5595, 0.0168], ["O", "4e", 0.4316, 0.7225, 0.434], ["O", "4e", 0.4593, 0.2177, 0.9079], ["Cl", "4e", 0.4202, 0.2397, 0.7077]], "relaxed_in": "r²SCAN", "starting_structure": "a calculated one from the Materials Project"}, "values": {"band_gap_eV": 3.44, "gap_type": null, "least_direct_gap_eV": null, "sizes_of_the_largest_moments_within_atomic_spheres_μB": {"Cu": 0.78, "O": 0.17}}, "ground_state": {"method": "r²SCAN", "program": "dft", "energy_above_hull_meV_per_atom": 0, "band_gap_eV": 0.99, "magnetic_order": "antiferromagnetic"}, "notes_on_the_results": {"notes": ["The remaining notes are on the crystal's structure and ground state.", "In its magnetic order, a distortion shifts atoms by up to 0.03 Å, which is averaged out in the structure that is given."]}, "run_times": {"this_property": ["HSE06 single point with band energies (68 atoms, 6 k-points, bands at 1 k-point, spin-polarised): 2.2 min on 32 vCPUs (Intel Xeon)."]}}